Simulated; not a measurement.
{"material": "amorphous SiO₂/largely crystalline HfO₂ with an oxide layer of 75% Zr and 25% Ca", "family": "dipole layers between amorphous silica and largely crystalline hafnia", "design": {"dopant": "Zr", "codopant": "Ca", "share": 25}, "added_cations_1e14_per_cm2": {"Ca": 1.81, "Zr": 5.44}, "method": "Learned potentials made this structure. NEP89 quenched the two films, and PET-MAD relaxed them, and then, with every mass set to 25 u, melted the middle of the stack at 5000 K, held it at 3200 K for 4.5 ps, cooled it to 1400 K in 9 ps and then to 100 K, and relaxed it. r²SCAN at 500 eV (PAW, Γ point, dipole correction) then relaxed it for up to 12 steps, towards 0.12 eV/Å. Atoms tagged 0 stayed where the potentials put them, and those tagged 2 moved as one body. The undoped stacks' and crystalline oxides' values were calculated beforehand in the DFT code, with the same PAW files. A threshold shift is the vacuum step of a blank, which is the same stack with a layer of HfO₂, less this stack's.", "check_against_measurements": "This method missed its check: for six elements, differences between mean shifts were 0.32 V off, where 0.25 was allowed and predicting no change gives 0.44. That supports a large change's direction, and not its size. The other quantities are unchecked. No measured shift was compared for Ca. No measured shift was compared for Zr.", "limits": "There is no silicon channel, gate metal or fixed charge, and the layer was put at the interface by hand. The potentials have no explicit long-range electrostatics. PET-MAD's energies favour large dipoles more than r²SCAN's do, so it probably exaggerates differences between layers. The slab's free faces can set its gap. The melt's height is fixed by an assumed volume for each oxide, which the added thickness mostly repeats.", "note": "This is one small glass. Its step scatters from glass to glass by 0.6 to 1.2 V, depending on the layer, so only the mean of many is a prediction. A state's shares are as the DFT code divides it among the atoms, and another division would give other shares.", "zero_of_the_shifts": "The blank only adds HfO₂ to HfO₂, which should shift nothing, yet its vacuum step lies 0.26 ± 0.05 V from that of the stack with no layer, for an unknown cause. So the zero of these shifts is unsure by about that much, and those from the blank were mostly more negative than the measured ones.", "threshold_shift_of_all_cells_V": {"mean": -0.308, "standard_error": 0.065, "cells": 126, "mean_from_the_stack_with_no_layer": -0.053}, "r2SCAN": {"vacuum_step_hafnia_less_silica_eV": -1.291, "slab_gap_eV": 3.953, "highest_filled_state_shares": {"Si": 0.0, "O": 0.95, "Hf": 0.04, "Zr": 0.0, "Ca": 0.0}, "lowest_empty_state_shares": {"Si": 0.0, "O": 0.39, "Hf": 0.59, "Zr": 0.01, "Ca": 0.0}, "threshold_shift_V": -0.128, "largest_force_left_eV_per_angstrom": 0.119, "dopants": {"Ca": {"effective_coordination_number": 6.15, "oxygen_bond_angstrom": 2.422, "share_of_its_oxygens_on_Si": 0.14, "share_of_its_oxygens_on_Hf": 0.79}, "Zr": {"effective_coordination_number": 4.64, "oxygen_bond_angstrom": 2.043, "share_of_its_oxygens_on_Si": 0.38, "share_of_its_oxygens_on_Hf": 0.54}}, "Si_O_Si_bridges": 43, "oxygens_on_one_Si": 10, "O_O_bonds": 0}, "structure_from_the_learned_potentials": {"cell_angstrom": [10.5, 10.5, 29.0], "elements": "Si O O Si Si Si Si O O Si Si O Si O O O O O O Si O O Si O O O O Si O Si O Si O O O O O O Si O O O Si O Si O Si Si O Si O Si Si O O Si O O O O O O O Si O Si O O O O O O O O O Hf Hf Hf O O O Hf O Hf O Hf O Hf Hf Hf O O O Hf O O Hf Hf O O Hf Hf O O O Hf O O Hf O O Hf O O O O O Hf Hf O O Hf O O Hf O O Hf Hf O O O O O O O O O O O Hf O O O O Zr Zr O O O Zr O O O O O Zr Ca O Ca O Zr Zr O O O", "tags": "0001100000110101011101100110010111110111010011111000110111100100101010101212122222122221221121121121212111221112112121221122122221112112112111221111111111111111111111", "positions_angstrom": [[0.76, 0.581, 5.938], [4.452, 4.374, 8.104], [8.65, 3.185, 6.827], [2.886, 1.996, 10.733], [10.013, 5.16, 10.433], [4.683, 7.5, 6.638], [5.706, 1.906, 6.031], [0.191, 9.733, 6.645], [2.17, 0.05, 5.286], [8.631, 1.666, 6.238], [7.174, 6.041, 10.927], [4.782, 7.778, 10.426], [9.533, 9.768, 7.787], [0.46, 2.846, 13.627], [4.379, 6.017, 6.025], [0.186, 3.958, 11.294], [1.183, 1.844, 6.863], [9.645, 4.395, 16.169], [8.74, 5.772, 11.178], [6.51, 0.413, 12.916], [5.341, 3.475, 5.766], [5.558, 10.047, 9.42], [6.946, 3.399, 12.357], [3.704, 10.429, 7.541], [3.813, 7.754, 7.994], [3.893, 9.861, 11.618], [0.428, 6.537, 10.426], [9.352, 4.511, 7.431], [2.787, 3.875, 6.127], [10.03, 2.842, 12.309], [4.206, 8.718, 5.647], [8.425, 3.308, 16.322], [10.12, 10.163, 9.259], [6.037, 3.715, 13.644], [8.541, 3.386, 12.658], [6.39, 9.595, 11.901], [7.197, 1.58, 5.488], [6.66, 6.998, 12.141], [3.269, 4.304, 9.256], [6.571, 4.483, 11.157], [8.646, 0.603, 7.481], [3.244, 3.59, 10.704], [1.56, 3.396, 7.075], [2.054, 3.38, 8.62], [3.484, 7.384, 9.52], [3.156, 1.956, 17.935], [1.094, 7.842, 11.191], [3.633, 0.321, 12.896], [2.255, 8.236, 10.117], [7.62, 7.162, 7.786], [9.89, 1.242, 5.245], [4.726, 0.668, 8.571], [5.188, 9.294, 10.812], [1.575, 1.124, 10.32], [8.622, 8.436, 7.783], [0.226, 0.267, 10.649], [7.142, 6.682, 9.347], [4.015, 1.502, 9.705], [3.131, 1.716, 12.303], [9.582, 4.357, 9.027], [0.354, 4.46, 6.796], [0.393, 9.342, 11.481], [4.675, 0.869, 5.311], [4.265, 4.461, 6.48], [9.894, 1.348, 11.569], [3.661, 10.243, 5.916], [3.056, 5.847, 9.637], [8.454, 5.859, 7.202], [1.486, 7.503, 12.736], [5.608, 1.663, 7.648], [6.714, 1.762, 12.059], [6.298, 7.531, 6.899], [8.599, 2.014, 15.38], [6.619, 1.448, 23.753], [7.722, 1.357, 19.82], [5.181, 1.447, 22.227], [6.307, 1.362, 18.288], [10.436, 4.943, 22.223], [6.293, 10.196, 21.94], [9.064, 4.941, 23.691], [3.767, 6.703, 21.748], [10.431, 1.447, 22.224], [2.429, 1.472, 20.15], [5.178, 8.448, 22.233], [3.765, 10.2, 21.745], [7.766, 10.196, 23.325], [9.025, 3.187, 21.74], [3.782, 6.635, 19.659], [7.769, 6.695, 23.325], [7.769, 3.192, 23.323], [2.241, 7.007, 18.346], [0.169, 7.583, 15.743], [3.807, 8.452, 23.705], [1.038, 5.087, 18.303], [5.11, 6.973, 18.113], [9.019, 6.697, 21.74], [3.734, 10.306, 19.648], [8.859, 10.131, 19.51], [1.367, 8.448, 23.752], [10.218, 5.052, 20.093], [2.516, 6.697, 23.329], [9.034, 3.136, 19.607], [6.302, 3.195, 21.932], [10.22, 1.267, 20.008], [7.098, 4.246, 16.25], [3.744, 3.025, 19.569], [1.052, 3.195, 21.932], [6.624, 4.943, 23.753], [1.192, 1.284, 18.465], [4.458, 8.472, 20.175], [10.139, 10.102, 17.754], [2.518, 3.195, 23.326], [5.52, 3.223, 18.484], [10.163, 6.687, 18.026], [1.045, 6.697, 21.939], [7.625, 10.369, 17.626], [1.043, 10.198, 21.939], [8.817, 6.713, 19.584], [2.514, 10.198, 23.329], [9.059, 8.447, 23.695], [1.773, 4.835, 16.468], [6.561, 8.506, 17.435], [3.809, 1.448, 23.701], [3.774, 3.194, 21.744], [6.147, 5.108, 18.053], [6.294, 6.698, 21.941], [1.372, 4.944, 23.752], [10.43, 8.448, 22.225], [5.185, 4.944, 22.228], [5.598, 7.968, 15.437], [5.725, 1.641, 16.307], [10.115, 8.446, 20.042], [9.015, 10.198, 21.738], [5.06, 5.111, 20.034], [5.044, 1.342, 20.065], [6.619, 8.446, 23.755], [10.246, 10.024, 14.563], [8.227, 2.62, 17.798], [1.366, 1.45, 23.754], [7.801, 4.854, 19.398], [0.943, 8.426, 17.594], [0.306, 3.193, 18.465], [3.813, 4.946, 23.697], [9.059, 1.442, 23.698], [3.303, 2.696, 15.033], [1.398, 3.117, 15.377], [9.021, 6.449, 16.032], [7.5, 10.219, 14.01], [1.085, 1.486, 16.403], [4.718, 4.905, 16.536], [5.205, 3.332, 15.409], [7.596, 6.611, 17.554], [2.609, 4.742, 19.474], [7.594, 8.429, 19.335], [5.055, 0.521, 13.684], [2.112, 9.857, 18.546], [8.834, 0.05, 15.78], [3.639, 6.781, 16.263], [2.312, 8.733, 16.093], [3.568, 0.513, 16.12], [5.094, 10.064, 18.04], [1.2, 8.779, 14.311], [6.953, 7.998, 13.955], [2.63, 10.216, 13.971], [8.209, 6.551, 14.281], [8.061, 8.557, 15.942]]}, "structure_after_r2SCAN": {"cell_angstrom": [10.5, 10.5, 29.0], "elements": "Si O O Si Si Si Si O O Si Si O Si O O O O O O Si O O Si O O O O Si O Si O Si O O O O O O Si O O O Si O Si O Si Si O Si O Si Si O O Si O O O O O O O Si O Si O O O O O O O O O Hf Hf Hf O O O Hf O Hf O Hf O Hf Hf Hf O O O Hf O O Hf Hf O O Hf Hf O O O Hf O O Hf O O Hf O O O O O Hf Hf O O Hf O O Hf O O Hf Hf O O O O O O O O O O O Hf O O O O Zr Zr O O O Zr O O O O O Zr Ca O Ca O Zr Zr O O O", "tags": "0001100000110101011101100110010111110111010011111000110111100100101010101212122222122221221121121121212111221112112121221122122221112112112111221111111111111111111111", "positions_angstrom": [[0.76, 0.581, 5.938], [4.452, 4.374, 8.104], [8.65, 3.185, 6.827], [2.911, 1.96, 10.725], [10.031, 5.144, 10.401], [4.683, 7.5, 6.638], [5.706, 1.906, 6.031], [0.191, 9.733, 6.645], [2.17, 0.05, 5.286], [8.631, 1.666, 6.238], [7.195, 5.873, 10.827], [4.804, 7.691, 10.355], [9.533, 9.768, 7.787], [0.576, 2.672, 13.444], [4.379, 6.017, 6.025], [0.227, 3.942, 11.238], [1.183, 1.844, 6.863], [9.751, 4.016, 15.869], [8.763, 5.749, 11.162], [6.668, 0.199, 12.729], [5.341, 3.475, 5.766], [5.601, 9.999, 9.3], [7.032, 3.19, 12.16], [3.704, 10.429, 7.541], [3.813, 7.754, 7.994], [3.984, 9.826, 11.442], [0.399, 6.534, 10.272], [9.352, 4.511, 7.431], [2.787, 3.875, 6.127], [10.08, 2.769, 12.194], [4.206, 8.718, 5.647], [8.562, 2.898, 15.98], [10.151, 10.11, 9.24], [6.025, 3.442, 13.38], [8.597, 3.302, 12.567], [6.502, 9.403, 11.705], [7.197, 1.58, 5.488], [6.569, 6.752, 12.033], [3.269, 4.286, 9.26], [6.691, 4.274, 10.947], [8.646, 0.603, 7.481], [3.243, 3.56, 10.706], [1.56, 3.396, 7.075], [2.054, 3.38, 8.62], [3.482, 7.343, 9.489], [3.223, 1.618, 17.565], [1.113, 7.787, 11.054], [3.747, 0.212, 12.766], [2.255, 8.238, 10.0], [7.62, 7.162, 7.786], [9.89, 1.242, 5.245], [4.726, 0.668, 8.571], [5.257, 9.202, 10.666], [1.621, 1.073, 10.283], [8.622, 8.436, 7.783], [0.278, 0.207, 10.608], [7.148, 6.62, 9.31], [4.074, 1.507, 9.721], [3.17, 1.616, 12.27], [9.582, 4.357, 9.027], [0.354, 4.46, 6.796], [0.452, 9.278, 11.439], [4.675, 0.869, 5.311], [4.265, 4.461, 6.48], [9.904, 1.294, 11.449], [3.661, 10.243, 5.916], [3.032, 5.82, 9.644], [8.454, 5.859, 7.202], [1.605, 7.302, 12.522], [5.608, 1.663, 7.648], [6.915, 1.541, 11.861], [6.298, 7.531, 6.899], [8.712, 1.66, 14.967], [6.779, 0.984, 23.403], [7.886, 0.942, 19.512], [5.341, 0.983, 21.877], [6.462, 0.928, 17.98], [10.597, 4.478, 21.873], [6.453, 9.732, 21.59], [9.224, 4.477, 23.341], [3.928, 6.238, 21.398], [10.591, 0.982, 21.874], [2.605, 1.016, 19.805], [5.339, 7.984, 21.883], [3.926, 9.736, 21.395], [7.926, 9.731, 22.975], [9.186, 2.723, 21.39], [3.944, 6.183, 19.32], [7.929, 6.23, 22.975], [7.93, 2.728, 22.973], [2.378, 6.578, 18.057], [0.32, 7.23, 15.455], [3.968, 7.988, 23.355], [1.185, 4.671, 18.028], [5.256, 6.542, 17.782], [9.179, 6.233, 21.39], [3.886, 9.84, 19.325], [9.003, 9.684, 19.203], [1.527, 7.983, 23.402], [10.365, 4.611, 19.761], [2.676, 6.233, 22.98], [9.184, 2.682, 19.253], [6.462, 2.731, 21.582], [10.38, 0.821, 19.682], [7.204, 3.781, 15.964], [3.89, 2.588, 19.218], [1.213, 2.73, 21.582], [6.785, 4.479, 23.403], [1.322, 0.845, 18.149], [4.634, 8.014, 19.836], [10.273, 9.663, 17.475], [2.678, 2.73, 22.976], [5.664, 2.782, 18.13], [10.301, 6.25, 17.701], [1.206, 6.232, 21.589], [7.768, 9.926, 17.373], [1.204, 9.734, 21.589], [8.96, 6.26, 19.249], [2.674, 9.734, 22.979], [9.22, 7.982, 23.345], [1.913, 4.449, 16.193], [6.703, 8.083, 17.133], [3.969, 0.983, 23.351], [3.935, 2.729, 21.394], [6.286, 4.682, 17.712], [6.454, 6.233, 21.591], [1.533, 4.48, 23.402], [10.59, 7.983, 21.875], [5.346, 4.48, 21.878], [5.701, 7.656, 15.223], [5.894, 1.184, 16.016], [10.304, 7.989, 19.683], [9.176, 9.733, 21.388], [5.226, 4.66, 19.684], [5.19, 0.893, 19.715], [6.78, 7.982, 23.405], [10.335, 9.677, 14.306], [8.428, 2.116, 17.424], [1.527, 0.986, 23.404], [7.967, 4.389, 19.023], [1.07, 7.994, 17.332], [0.462, 2.768, 18.14], [3.973, 4.481, 23.347], [9.22, 0.977, 23.348], [3.417, 2.231, 14.839], [1.536, 2.714, 15.182], [9.185, 6.071, 15.701], [7.608, 9.936, 13.816], [1.074, 1.036, 16.103], [4.824, 4.486, 16.24], [5.305, 2.885, 15.15], [7.736, 6.187, 17.214], [2.768, 4.308, 19.171], [7.76, 7.972, 19.045], [5.21, 0.393, 13.478], [2.271, 9.437, 18.214], [8.995, -0.256, 15.561], [3.765, 6.368, 15.932], [2.473, 8.338, 15.838], [3.765, 0.03, 15.905], [5.23, 9.632, 17.719], [1.352, 8.523, 14.101], [7.068, 7.73, 13.761], [2.803, 9.961, 13.803], [8.273, 6.208, 14.013], [8.211, 8.198, 15.658]]}, "run_times": ["melt and quench of 2 cells with the learned potential PET-MAD, 64 runs (166 atoms): 1,982 to 6,646 s each on 4 vCPUs (AMD EPYC, Intel Xeon).", "r²SCAN relaxation, 126 runs (166 atoms): 110 to 870 s each on 16 vCPUs (AMD EPYC, Intel Xeon).", "HSE06 single point, 4 runs (166 atoms): 451 to 991 s each on 16 vCPUs (AMD EPYC, Intel Xeon)."]}